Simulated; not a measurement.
{"series": "on several surfaces: Al₂Cl₆ binds at X–H and loses Cl as HCl", "what_changes": "the surface", "about": "These values are gathered from the members' own records, and the series may have further members that aren't given here. A pair of members is compared in the methods that have both. The methods disagree on it if two put it in opposite orders, each by more than any stated margin, and it's otherwise too close to tell if one is within that margin. Signs are counted likewise. A percentage is null where the mean size is within the margin. Agreement between methods doesn't show that they're right.", "quantities": [{"quantity": "the barrier from the lowest earlier minimum on the surface to the saddle, in eV", "methods_and_checks": [{"for": ["Si(100)-(2×1), with one H on each dimer atom"], "about": "Plane-wave PAW DFT on slabs in VASP 6.6.1, with no zero-point terms. A learned potential proposed the structures, r²SCAN+rVV10 converged them, and any other method is a single point on those. This sort of step hasn't been checked against measurements. Where 17 of our saddles' energies from the gas were set against experiments, mostly for small molecules on silicon and metals, r²SCAN+rVV10 was off by 0.38 eV on average (70% of their mean size), and too low in 16. On the same structures the error was 0.30 eV (55%) in rev-vdW-DF2, 0.28 eV (51%) in RPBE. These checks, and any counts of repeated searches, are from calculations in our DFT code, another code. On our DFT code's structures for 81 cases, VASP's barriers and energies differed from that code's by a mean 0.016 eV in r²SCAN+rVV10 (1.4% of their mean size), by 0.009 eV or less in HSE06-D3(BJ) and RPBE (under 1%), and by 0.031 eV in rev-vdW-DF2 (3%). In the 38 quickest of 64 cases that were repeated whole, r²SCAN+rVV10's values differed by a median 0.013 eV (1%). But three of those searches ended with another path or site, and had values up to fourfold, or 1.5 eV, apart. RPBE has no dispersion term, so can put a state that dispersion binds, as it does a large adsorbed molecule, far too high. The methods' agreement is therefore also counted without it."}, {"for": ["hydroxylated α-Al₂O₃(0001), with 15.3 bridging OH per nm²", "α-cristobalite SiO₂(101) with 4.9 single silanols per nm²", "β-Si₃N₄(0001) with 6.0 NH₂ and 6.0 NH per nm²"], "about": "Plane-wave PAW DFT on slabs in VASP 6.6.1, with no zero-point terms. A learned potential proposed the structures, r²SCAN+rVV10 converged them, and any other method is a single point on those. This sort of step missed our check against measurements. Against 4 measured apparent activation energies, of silanes with silica's OH and of water with Al–CH₃, with zero-point terms added, r²SCAN+rVV10 was off by 0.27 eV on average (31% of their mean size), and too low in 2. On the same structures the error was 0.26 eV (30%) in HSE06-D3(BJ), 0.28 eV (33%) in rev-vdW-DF2, 0.48 eV (56%) in RPBE. Of 5 differences over 0.3 eV between those cases, r²SCAN+rVV10 had the right sign in 3, and was off by 0.45 eV (55%) on average. One reference was measured in supercritical CO₂, and one is our slope through two measured rates. No barrier of a metal precursor, or on a nitride, was checked. As a rough test of energies, one molecule's ligand exchanges in r²SCAN+rVV10 released this share of a whole cycle's measured heat, which includes the film's condensation: 72% for Al₂O₃. These checks, and any counts of repeated searches, are from calculations in our DFT code, another code. On our DFT code's structures for 81 cases, VASP's barriers and energies differed from that code's by a mean 0.016 eV in r²SCAN+rVV10 (1.4% of their mean size), by 0.009 eV or less in HSE06-D3(BJ) and RPBE (under 1%), and by 0.031 eV in rev-vdW-DF2 (3%). In the 38 quickest of 64 cases that were repeated whole, r²SCAN+rVV10's values differed by a median 0.013 eV (1%). But three of those searches ended with another path or site, and had values up to fourfold, or 1.5 eV, apart. RPBE has no dispersion term, so can put a state that dispersion binds, as it does a large adsorbed molecule, far too high. The methods' agreement is therefore also counted without it."}], "members": [{"member": "Si(100)-(2×1), with one H on each dimer atom", "note": "Its own record lists a doubt. Its saddle is very loose, or another motion's.", "r²SCAN+rVV10": 1.74, "HSE06-D3(BJ)": 1.63, "rev-vdW-DF2": 1.62, "RPBE": 1.76}, {"member": "hydroxylated α-Al₂O₃(0001), with 15.3 bridging OH per nm²", "note": "Its own record lists a doubt. Its path starts with a bond already parted, so its barrier may be only a later part's. Its largest rise ends at a product far above its lowest.", "r²SCAN+rVV10": 1.19, "HSE06-D3(BJ)": 1.21, "rev-vdW-DF2": 1.12, "RPBE": 1.06}, {"member": "α-cristobalite SiO₂(101) with 4.9 single silanols per nm²", "note": "Its own record lists a doubt. Its path starts with a bond already parted, so its barrier may be only a later part's.", "r²SCAN+rVV10": 0.53, "HSE06-D3(BJ)": 0.54, "rev-vdW-DF2": 0.45, "RPBE": 0.36}, {"member": "β-Si₃N₄(0001) with 6.0 NH₂ and 6.0 NH per nm²", "note": "Its own record lists a doubt. Its saddle is very loose, or another motion's.", "r²SCAN+rVV10": 1.8, "HSE06-D3(BJ)": 1.82, "rev-vdW-DF2": 1.68, "RPBE": 1.93}], "agreement": {"margin": 0.03, "all methods but RPBE": {"on_each_member's_sign": {"agree": 4, "disagree": 0}, "on_each_pair's_order": {"agree": 6, "disagree": 0}}, "all methods": {"on_each_member's_sign": {"agree": 4, "disagree": 0}, "on_each_pair's_order": {"agree": 6, "disagree": 0}}, "HSE06-D3(BJ) against r²SCAN+rVV10": {"on_each_member's_sign": {"agree": 4, "disagree": 0}, "on_each_pair's_order": {"agree": 6, "disagree": 0}, "mean_difference": -0.015, "mean_absolute_difference_as_percent_of_the_mean_size": 3.0, "mean_absolute_difference_in_changes_between_members_as_percent_of_their_mean_size": 9.2}, "rev-vdW-DF2 against r²SCAN+rVV10": {"on_each_member's_sign": {"agree": 4, "disagree": 0}, "on_each_pair's_order": {"agree": 6, "disagree": 0}, "mean_difference": -0.0975, "mean_absolute_difference_as_percent_of_the_mean_size": 7.4, "mean_absolute_difference_in_changes_between_members_as_percent_of_their_mean_size": 4.4}, "RPBE against r²SCAN+rVV10": {"on_each_member's_sign": {"agree": 4, "disagree": 0}, "on_each_pair's_order": {"agree": 6, "disagree": 0}, "mean_difference": -0.0375, "mean_absolute_difference_as_percent_of_the_mean_size": 8.6, "mean_absolute_difference_in_changes_between_members_as_percent_of_their_mean_size": 24.1}}}, {"quantity": "the largest rise on the whole way from the reactants to the products, any desorption included, in eV", "methods_and_checks": [{"for": ["Si(100)-(2×1), with one H on each dimer atom"], "about": "Plane-wave PAW DFT on slabs in VASP 6.6.1, with no zero-point terms. A learned potential proposed the structures, r²SCAN+rVV10 converged them, and any other method is a single point on those. This sort of step hasn't been checked against measurements. Where 17 of our saddles' energies from the gas were set against experiments, mostly for small molecules on silicon and metals, r²SCAN+rVV10 was off by 0.38 eV on average (70% of their mean size), and too low in 16. On the same structures the error was 0.30 eV (55%) in rev-vdW-DF2, 0.28 eV (51%) in RPBE. These checks, and any counts of repeated searches, are from calculations in our DFT code, another code. On our DFT code's structures for 81 cases, VASP's barriers and energies differed from that code's by a mean 0.016 eV in r²SCAN+rVV10 (1.4% of their mean size), by 0.009 eV or less in HSE06-D3(BJ) and RPBE (under 1%), and by 0.031 eV in rev-vdW-DF2 (3%). In the 38 quickest of 64 cases that were repeated whole, r²SCAN+rVV10's values differed by a median 0.013 eV (1%). But three of those searches ended with another path or site, and had values up to fourfold, or 1.5 eV, apart. RPBE has no dispersion term, so can put a state that dispersion binds, as it does a large adsorbed molecule, far too high. The methods' agreement is therefore also counted without it."}, {"for": ["hydroxylated α-Al₂O₃(0001), with 15.3 bridging OH per nm²", "α-cristobalite SiO₂(101) with 4.9 single silanols per nm²", "β-Si₃N₄(0001) with 6.0 NH₂ and 6.0 NH per nm²"], "about": "Plane-wave PAW DFT on slabs in VASP 6.6.1, with no zero-point terms. A learned potential proposed the structures, r²SCAN+rVV10 converged them, and any other method is a single point on those. This sort of step missed our check against measurements. Against 4 measured apparent activation energies, of silanes with silica's OH and of water with Al–CH₃, with zero-point terms added, r²SCAN+rVV10 was off by 0.27 eV on average (31% of their mean size), and too low in 2. On the same structures the error was 0.26 eV (30%) in HSE06-D3(BJ), 0.28 eV (33%) in rev-vdW-DF2, 0.48 eV (56%) in RPBE. Of 5 differences over 0.3 eV between those cases, r²SCAN+rVV10 had the right sign in 3, and was off by 0.45 eV (55%) on average. One reference was measured in supercritical CO₂, and one is our slope through two measured rates. No barrier of a metal precursor, or on a nitride, was checked. As a rough test of energies, one molecule's ligand exchanges in r²SCAN+rVV10 released this share of a whole cycle's measured heat, which includes the film's condensation: 72% for Al₂O₃. These checks, and any counts of repeated searches, are from calculations in our DFT code, another code. On our DFT code's structures for 81 cases, VASP's barriers and energies differed from that code's by a mean 0.016 eV in r²SCAN+rVV10 (1.4% of their mean size), by 0.009 eV or less in HSE06-D3(BJ) and RPBE (under 1%), and by 0.031 eV in rev-vdW-DF2 (3%). In the 38 quickest of 64 cases that were repeated whole, r²SCAN+rVV10's values differed by a median 0.013 eV (1%). But three of those searches ended with another path or site, and had values up to fourfold, or 1.5 eV, apart. RPBE has no dispersion term, so can put a state that dispersion binds, as it does a large adsorbed molecule, far too high. The methods' agreement is therefore also counted without it."}], "members": [{"member": "Si(100)-(2×1), with one H on each dimer atom", "note": "Its own record lists a doubt. Its saddle is very loose, or another motion's.", "r²SCAN+rVV10": 1.74, "HSE06-D3(BJ)": 1.63, "rev-vdW-DF2": 1.62, "RPBE": 2.23}, {"member": "hydroxylated α-Al₂O₃(0001), with 15.3 bridging OH per nm²", "note": "Its own record lists a doubt. Its path starts with a bond already parted, so its barrier may be only a later part's. Its largest rise ends at a product far above its lowest.", "r²SCAN+rVV10": 1.28, "HSE06-D3(BJ)": 1.28, "rev-vdW-DF2": 1.18, "RPBE": 1.06}, {"member": "α-cristobalite SiO₂(101) with 4.9 single silanols per nm²", "note": "Its own record lists a doubt. Its path starts with a bond already parted, so its barrier may be only a later part's.", "r²SCAN+rVV10": 0.57, "HSE06-D3(BJ)": 0.54, "rev-vdW-DF2": 0.46, "RPBE": 0.66}, {"member": "β-Si₃N₄(0001) with 6.0 NH₂ and 6.0 NH per nm²", "note": "Its own record lists a doubt. Its saddle is very loose, or another motion's.", "r²SCAN+rVV10": 1.8, "HSE06-D3(BJ)": 1.82, "rev-vdW-DF2": 1.68, "RPBE": 1.93}], "agreement": {"margin": 0.03, "all methods but RPBE": {"on_each_member's_sign": {"agree": 4, "disagree": 0}, "on_each_pair's_order": {"agree": 6, "disagree": 0}}, "all methods": {"on_each_member's_sign": {"agree": 4, "disagree": 0}, "on_each_pair's_order": {"agree": 5, "disagree": 1}}, "HSE06-D3(BJ) against r²SCAN+rVV10": {"on_each_member's_sign": {"agree": 4, "disagree": 0}, "on_each_pair's_order": {"agree": 6, "disagree": 0}, "mean_difference": -0.03, "mean_absolute_difference_as_percent_of_the_mean_size": 3.0, "mean_absolute_difference_in_changes_between_members_as_percent_of_their_mean_size": 10.1}, "rev-vdW-DF2 against r²SCAN+rVV10": {"on_each_member's_sign": {"agree": 4, "disagree": 0}, "on_each_pair's_order": {"agree": 6, "disagree": 0}, "mean_difference": -0.113, "mean_absolute_difference_as_percent_of_the_mean_size": 8.3, "mean_absolute_difference_in_changes_between_members_as_percent_of_their_mean_size": 1.7}, "RPBE against r²SCAN+rVV10": {"on_each_member's_sign": {"agree": 4, "disagree": 0}, "on_each_pair's_order": {"agree": 5, "disagree": 1}, "mean_difference": 0.122, "mean_absolute_difference_as_percent_of_the_mean_size": 17.3, "mean_absolute_difference_in_changes_between_members_as_percent_of_their_mean_size": 52.3}}}, {"quantity": "the saddle's energy from the gas, in eV", "methods_and_checks": [{"for": ["Si(100)-(2×1), with one H on each dimer atom"], "about": "Plane-wave PAW DFT on slabs in VASP 6.6.1, with no zero-point terms. A learned potential proposed the structures, r²SCAN+rVV10 converged them, and any other method is a single point on those. This sort of step hasn't been checked against measurements. Where 17 of our saddles' energies from the gas were set against experiments, mostly for small molecules on silicon and metals, r²SCAN+rVV10 was off by 0.38 eV on average (70% of their mean size), and too low in 16. On the same structures the error was 0.30 eV (55%) in rev-vdW-DF2, 0.28 eV (51%) in RPBE. These checks, and any counts of repeated searches, are from calculations in our DFT code, another code. On our DFT code's structures for 81 cases, VASP's barriers and energies differed from that code's by a mean 0.016 eV in r²SCAN+rVV10 (1.4% of their mean size), by 0.009 eV or less in HSE06-D3(BJ) and RPBE (under 1%), and by 0.031 eV in rev-vdW-DF2 (3%). In the 38 quickest of 64 cases that were repeated whole, r²SCAN+rVV10's values differed by a median 0.013 eV (1%). But three of those searches ended with another path or site, and had values up to fourfold, or 1.5 eV, apart. RPBE has no dispersion term, so can put a state that dispersion binds, as it does a large adsorbed molecule, far too high. The methods' agreement is therefore also counted without it."}, {"for": ["hydroxylated α-Al₂O₃(0001), with 15.3 bridging OH per nm²", "α-cristobalite SiO₂(101) with 4.9 single silanols per nm²", "β-Si₃N₄(0001) with 6.0 NH₂ and 6.0 NH per nm²"], "about": "Plane-wave PAW DFT on slabs in VASP 6.6.1, with no zero-point terms. A learned potential proposed the structures, r²SCAN+rVV10 converged them, and any other method is a single point on those. This sort of step missed our check against measurements. Against 4 measured apparent activation energies, of silanes with silica's OH and of water with Al–CH₃, with zero-point terms added, r²SCAN+rVV10 was off by 0.27 eV on average (31% of their mean size), and too low in 2. On the same structures the error was 0.26 eV (30%) in HSE06-D3(BJ), 0.28 eV (33%) in rev-vdW-DF2, 0.48 eV (56%) in RPBE. Of 5 differences over 0.3 eV between those cases, r²SCAN+rVV10 had the right sign in 3, and was off by 0.45 eV (55%) on average. One reference was measured in supercritical CO₂, and one is our slope through two measured rates. No barrier of a metal precursor, or on a nitride, was checked. As a rough test of energies, one molecule's ligand exchanges in r²SCAN+rVV10 released this share of a whole cycle's measured heat, which includes the film's condensation: 72% for Al₂O₃. These checks, and any counts of repeated searches, are from calculations in our DFT code, another code. On our DFT code's structures for 81 cases, VASP's barriers and energies differed from that code's by a mean 0.016 eV in r²SCAN+rVV10 (1.4% of their mean size), by 0.009 eV or less in HSE06-D3(BJ) and RPBE (under 1%), and by 0.031 eV in rev-vdW-DF2 (3%). In the 38 quickest of 64 cases that were repeated whole, r²SCAN+rVV10's values differed by a median 0.013 eV (1%). But three of those searches ended with another path or site, and had values up to fourfold, or 1.5 eV, apart. RPBE has no dispersion term, so can put a state that dispersion binds, as it does a large adsorbed molecule, far too high. The methods' agreement is therefore also counted without it."}], "members": [{"member": "Si(100)-(2×1), with one H on each dimer atom", "note": "Its own record lists a doubt. Its saddle is very loose, or another motion's.", "r²SCAN+rVV10": 1.17, "HSE06-D3(BJ)": 0.82, "rev-vdW-DF2": 1.02, "RPBE": 2.23}, {"member": "hydroxylated α-Al₂O₃(0001), with 15.3 bridging OH per nm²", "note": "Its own record lists a doubt. Its path starts with a bond already parted, so its barrier may be only a later part's. Its largest rise ends at a product far above its lowest.", "r²SCAN+rVV10": -2.13, "HSE06-D3(BJ)": -2.38, "rev-vdW-DF2": -2.0, "RPBE": -0.25}, {"member": "α-cristobalite SiO₂(101) with 4.9 single silanols per nm²", "note": "Its own record lists a doubt. Its path starts with a bond already parted, so its barrier may be only a later part's.", "r²SCAN+rVV10": -0.82, "HSE06-D3(BJ)": -0.85, "rev-vdW-DF2": -0.73, "RPBE": 0.66}, {"member": "β-Si₃N₄(0001) with 6.0 NH₂ and 6.0 NH per nm²", "note": "Its own record lists a doubt. Its saddle is very loose, or another motion's.", "r²SCAN+rVV10": -0.3, "HSE06-D3(BJ)": -0.51, "rev-vdW-DF2": -0.27, "RPBE": 1.14}], "agreement": {"margin": 0.03, "all methods but RPBE": {"on_each_member's_sign": {"agree": 4, "disagree": 0}, "on_each_pair's_order": {"agree": 6, "disagree": 0}}, "all methods": {"on_each_member's_sign": {"agree": 2, "disagree": 2}, "on_each_pair's_order": {"agree": 6, "disagree": 0}}, "HSE06-D3(BJ) against r²SCAN+rVV10": {"on_each_member's_sign": {"agree": 4, "disagree": 0}, "on_each_pair's_order": {"agree": 6, "disagree": 0}, "mean_difference": -0.21, "mean_absolute_difference_as_percent_of_the_mean_size": 19.0, "mean_absolute_difference_in_changes_between_members_as_percent_of_their_mean_size": 9.6}, "rev-vdW-DF2 against r²SCAN+rVV10": {"on_each_member's_sign": {"agree": 4, "disagree": 0}, "on_each_pair's_order": {"agree": 6, "disagree": 0}, "mean_difference": 0.025, "mean_absolute_difference_as_percent_of_the_mean_size": 9.0, "mean_absolute_difference_in_changes_between_members_as_percent_of_their_mean_size": 8.6}, "RPBE against r²SCAN+rVV10": {"on_each_member's_sign": {"agree": 2, "disagree": 2}, "on_each_pair's_order": {"agree": 6, "disagree": 0}, "mean_difference": 1.46, "mean_absolute_difference_as_percent_of_the_mean_size": 132.6, "mean_absolute_difference_in_changes_between_members_as_percent_of_their_mean_size": 24.0}}}, {"quantity": "the adsorption energy, in eV", "methods_and_checks": [{"for": ["Si(100)-(2×1), with one H on each dimer atom"], "about": "Plane-wave PAW DFT on slabs in VASP 6.6.1, with no zero-point terms. A learned potential proposed the structures, r²SCAN+rVV10 converged them, and any other method is a single point on those. This sort of step hasn't been checked against measurements. Where 17 of our saddles' energies from the gas were set against experiments, mostly for small molecules on silicon and metals, r²SCAN+rVV10 was off by 0.38 eV on average (70% of their mean size), and too low in 16. On the same structures the error was 0.30 eV (55%) in rev-vdW-DF2, 0.28 eV (51%) in RPBE. These checks, and any counts of repeated searches, are from calculations in our DFT code, another code. On our DFT code's structures for 81 cases, VASP's barriers and energies differed from that code's by a mean 0.016 eV in r²SCAN+rVV10 (1.4% of their mean size), by 0.009 eV or less in HSE06-D3(BJ) and RPBE (under 1%), and by 0.031 eV in rev-vdW-DF2 (3%). In the 38 quickest of 64 cases that were repeated whole, r²SCAN+rVV10's values differed by a median 0.013 eV (1%). But three of those searches ended with another path or site, and had values up to fourfold, or 1.5 eV, apart. RPBE has no dispersion term, so can put a state that dispersion binds, as it does a large adsorbed molecule, far too high. The methods' agreement is therefore also counted without it."}, {"for": ["hydroxylated α-Al₂O₃(0001), with 15.3 bridging OH per nm²", "α-cristobalite SiO₂(101) with 4.9 single silanols per nm²", "β-Si₃N₄(0001) with 6.0 NH₂ and 6.0 NH per nm²"], "about": "Plane-wave PAW DFT on slabs in VASP 6.6.1, with no zero-point terms. A learned potential proposed the structures, r²SCAN+rVV10 converged them, and any other method is a single point on those. This sort of step missed our check against measurements. Against 4 measured apparent activation energies, of silanes with silica's OH and of water with Al–CH₃, with zero-point terms added, r²SCAN+rVV10 was off by 0.27 eV on average (31% of their mean size), and too low in 2. On the same structures the error was 0.26 eV (30%) in HSE06-D3(BJ), 0.28 eV (33%) in rev-vdW-DF2, 0.48 eV (56%) in RPBE. Of 5 differences over 0.3 eV between those cases, r²SCAN+rVV10 had the right sign in 3, and was off by 0.45 eV (55%) on average. One reference was measured in supercritical CO₂, and one is our slope through two measured rates. No barrier of a metal precursor, or on a nitride, was checked. As a rough test of energies, one molecule's ligand exchanges in r²SCAN+rVV10 released this share of a whole cycle's measured heat, which includes the film's condensation: 72% for Al₂O₃. These checks, and any counts of repeated searches, are from calculations in our DFT code, another code. On our DFT code's structures for 81 cases, VASP's barriers and energies differed from that code's by a mean 0.016 eV in r²SCAN+rVV10 (1.4% of their mean size), by 0.009 eV or less in HSE06-D3(BJ) and RPBE (under 1%), and by 0.031 eV in rev-vdW-DF2 (3%). In the 38 quickest of 64 cases that were repeated whole, r²SCAN+rVV10's values differed by a median 0.013 eV (1%). But three of those searches ended with another path or site, and had values up to fourfold, or 1.5 eV, apart. RPBE has no dispersion term, so can put a state that dispersion binds, as it does a large adsorbed molecule, far too high. The methods' agreement is therefore also counted without it."}], "members": [{"member": "Si(100)-(2×1), with one H on each dimer atom", "note": "Its own record lists a doubt.", "r²SCAN+rVV10": -0.57, "HSE06-D3(BJ)": -0.81, "rev-vdW-DF2": -0.6, "RPBE": 0.47}, {"member": "hydroxylated α-Al₂O₃(0001), with 15.3 bridging OH per nm²", "note": "Its own record lists a doubt. Its path starts with a bond already parted, so its barrier may be only a later part's. Its largest rise ends at a product far above its lowest.", "r²SCAN+rVV10": -3.31, "HSE06-D3(BJ)": -3.59, "rev-vdW-DF2": -3.12, "RPBE": -1.31}, {"member": "α-cristobalite SiO₂(101) with 4.9 single silanols per nm²", "note": "Its own record lists a doubt. Its path starts with a bond already parted, so its barrier may be only a later part's.", "r²SCAN+rVV10": -1.35, "HSE06-D3(BJ)": -1.4, "rev-vdW-DF2": -1.18, "RPBE": 0.3}, {"member": "β-Si₃N₄(0001) with 6.0 NH₂ and 6.0 NH per nm²", "note": "Its own record lists a doubt.", "r²SCAN+rVV10": -2.1, "HSE06-D3(BJ)": -2.32, "rev-vdW-DF2": -1.95, "RPBE": -0.78}], "agreement": {"margin": 0.03, "all methods but RPBE": {"on_each_member's_sign": {"agree": 4, "disagree": 0}, "on_each_pair's_order": {"agree": 6, "disagree": 0}}, "all methods": {"on_each_member's_sign": {"agree": 2, "disagree": 2}, "on_each_pair's_order": {"agree": 6, "disagree": 0}}, "HSE06-D3(BJ) against r²SCAN+rVV10": {"on_each_member's_sign": {"agree": 4, "disagree": 0}, "on_each_pair's_order": {"agree": 6, "disagree": 0}, "mean_difference": -0.197, "mean_absolute_difference_as_percent_of_the_mean_size": 10.8, "mean_absolute_difference_in_changes_between_members_as_percent_of_their_mean_size": 7.9}, "rev-vdW-DF2 against r²SCAN+rVV10": {"on_each_member's_sign": {"agree": 4, "disagree": 0}, "on_each_pair's_order": {"agree": 6, "disagree": 0}, "mean_difference": 0.12, "mean_absolute_difference_as_percent_of_the_mean_size": 7.4, "mean_absolute_difference_in_changes_between_members_as_percent_of_their_mean_size": 7.6}, "RPBE against r²SCAN+rVV10": {"on_each_member's_sign": {"agree": 2, "disagree": 2}, "on_each_pair's_order": {"agree": 6, "disagree": 0}, "mean_difference": 1.5, "mean_absolute_difference_as_percent_of_the_mean_size": 82.0, "mean_absolute_difference_in_changes_between_members_as_percent_of_their_mean_size": 35.8}}}, {"quantity": "the reaction energy, in eV", "methods_and_checks": [{"for": ["Si(100)-(2×1), with one H on each dimer atom"], "about": "Plane-wave PAW DFT on slabs in VASP 6.6.1, with no zero-point terms. A learned potential proposed the structures, r²SCAN+rVV10 converged them, and any other method is a single point on those. This sort of step hasn't been checked against measurements. Where 17 of our saddles' energies from the gas were set against experiments, mostly for small molecules on silicon and metals, r²SCAN+rVV10 was off by 0.38 eV on average (70% of their mean size), and too low in 16. On the same structures the error was 0.30 eV (55%) in rev-vdW-DF2, 0.28 eV (51%) in RPBE. These checks, and any counts of repeated searches, are from calculations in our DFT code, another code. On our DFT code's structures for 81 cases, VASP's barriers and energies differed from that code's by a mean 0.016 eV in r²SCAN+rVV10 (1.4% of their mean size), by 0.009 eV or less in HSE06-D3(BJ) and RPBE (under 1%), and by 0.031 eV in rev-vdW-DF2 (3%). In the 38 quickest of 64 cases that were repeated whole, r²SCAN+rVV10's values differed by a median 0.013 eV (1%). But three of those searches ended with another path or site, and had values up to fourfold, or 1.5 eV, apart. RPBE has no dispersion term, so can put a state that dispersion binds, as it does a large adsorbed molecule, far too high. The methods' agreement is therefore also counted without it."}, {"for": ["hydroxylated α-Al₂O₃(0001), with 15.3 bridging OH per nm²", "α-cristobalite SiO₂(101) with 4.9 single silanols per nm²", "β-Si₃N₄(0001) with 6.0 NH₂ and 6.0 NH per nm²"], "about": "Plane-wave PAW DFT on slabs in VASP 6.6.1, with no zero-point terms. A learned potential proposed the structures, r²SCAN+rVV10 converged them, and any other method is a single point on those. This sort of step missed our check against measurements. Against 4 measured apparent activation energies, of silanes with silica's OH and of water with Al–CH₃, with zero-point terms added, r²SCAN+rVV10 was off by 0.27 eV on average (31% of their mean size), and too low in 2. On the same structures the error was 0.26 eV (30%) in HSE06-D3(BJ), 0.28 eV (33%) in rev-vdW-DF2, 0.48 eV (56%) in RPBE. Of 5 differences over 0.3 eV between those cases, r²SCAN+rVV10 had the right sign in 3, and was off by 0.45 eV (55%) on average. One reference was measured in supercritical CO₂, and one is our slope through two measured rates. No barrier of a metal precursor, or on a nitride, was checked. As a rough test of energies, one molecule's ligand exchanges in r²SCAN+rVV10 released this share of a whole cycle's measured heat, which includes the film's condensation: 72% for Al₂O₃. These checks, and any counts of repeated searches, are from calculations in our DFT code, another code. On our DFT code's structures for 81 cases, VASP's barriers and energies differed from that code's by a mean 0.016 eV in r²SCAN+rVV10 (1.4% of their mean size), by 0.009 eV or less in HSE06-D3(BJ) and RPBE (under 1%), and by 0.031 eV in rev-vdW-DF2 (3%). In the 38 quickest of 64 cases that were repeated whole, r²SCAN+rVV10's values differed by a median 0.013 eV (1%). But three of those searches ended with another path or site, and had values up to fourfold, or 1.5 eV, apart. RPBE has no dispersion term, so can put a state that dispersion binds, as it does a large adsorbed molecule, far too high. The methods' agreement is therefore also counted without it."}], "members": [{"member": "Si(100)-(2×1), with one H on each dimer atom", "note": "Its own record lists a doubt.", "r²SCAN+rVV10": 0.92, "HSE06-D3(BJ)": 0.54, "rev-vdW-DF2": 0.74, "RPBE": 1.29}, {"member": "hydroxylated α-Al₂O₃(0001), with 15.3 bridging OH per nm²", "note": "Its own record lists a doubt. In RPBE another of its products lies lower. Its path starts with a bond already parted, so its barrier may be only a later part's. Its largest rise ends at a product far above its lowest.", "r²SCAN+rVV10": -2.67, "HSE06-D3(BJ)": -2.98, "rev-vdW-DF2": -2.51, "RPBE": -0.69}, {"member": "α-cristobalite SiO₂(101) with 4.9 single silanols per nm²", "note": "Its own record lists a doubt. Its path starts with a bond already parted, so its barrier may be only a later part's.", "r²SCAN+rVV10": -1.2, "HSE06-D3(BJ)": -1.27, "rev-vdW-DF2": -1.05, "RPBE": 0.12}, {"member": "β-Si₃N₄(0001) with 6.0 NH₂ and 6.0 NH per nm²", "note": "Its own record lists a doubt.", "r²SCAN+rVV10": -1.22, "HSE06-D3(BJ)": -1.52, "rev-vdW-DF2": -1.15, "RPBE": -0.06}], "agreement": {"margin": 0.03, "all methods but RPBE": {"on_each_member's_sign": {"agree": 4, "disagree": 0}, "on_each_pair's_order": {"agree": 5, "disagree": 0, "too_close_to_tell": 1}}, "all methods": {"on_each_member's_sign": {"agree": 3, "disagree": 1}, "on_each_pair's_order": {"agree": 5, "disagree": 0, "too_close_to_tell": 1}}, "HSE06-D3(BJ) against r²SCAN+rVV10": {"on_each_member's_sign": {"agree": 4, "disagree": 0}, "on_each_pair's_order": {"agree": 5, "disagree": 0, "too_close_to_tell": 1}, "mean_difference": -0.265, "mean_absolute_difference_as_percent_of_the_mean_size": 17.6, "mean_absolute_difference_in_changes_between_members_as_percent_of_their_mean_size": 8.7}, "rev-vdW-DF2 against r²SCAN+rVV10": {"on_each_member's_sign": {"agree": 4, "disagree": 0}, "on_each_pair's_order": {"agree": 5, "disagree": 0, "too_close_to_tell": 1}, "mean_difference": 0.05, "mean_absolute_difference_as_percent_of_the_mean_size": 9.3, "mean_absolute_difference_in_changes_between_members_as_percent_of_their_mean_size": 10.2}, "RPBE against r²SCAN+rVV10": {"on_each_member's_sign": {"agree": 3, "disagree": 1}, "on_each_pair's_order": {"agree": 5, "disagree": 0, "too_close_to_tell": 1}, "mean_difference": 1.21, "mean_absolute_difference_as_percent_of_the_mean_size": 80.4, "mean_absolute_difference_in_changes_between_members_as_percent_of_their_mean_size": 46.2}}}]}